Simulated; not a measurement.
{"formula": "LiBa4Ta3O12", "space_group": "P6_3mc", "property": "the electronic and static permittivities, Born charges and optical vibrations at Γ", "method": {"name": "the dielectric response, starting from the crystal as relaxed in B3LYP", "program": "our DFT code", "run_in": "B3LYP", "by_quantity": ["birefringence: B3LYP, of the electrons alone, at long wavelengths; in size", "refractive index: B3LYP, of the electrons alone, at long wavelengths"], "in_general": "Perturbation theory gives the electronic permittivity and, except in most magnets, the Born charges. Where it can't take the ground state's functional, another stands in. Harmonic vibrations give the ions' part. Against measurements, r²SCAN's electronic permittivity was typically 5% off (HSE06's 2%), at worst 31% high or 66% low, and the top frequency 3%. Across 120 crystals, r²SCAN's static permittivity was typically 4% off below 20, and 21% above. Our DFT code gives the electrons' response and force constants. A repeat uses VASP. Our own scripts take slopes where runs give only forces or Berry phases, impose symmetry and sum rules, find the modes, and apply Gonze and Lee's formulas.", "caveats": ["Our DFT code calculated the response to a field and the vibrations at Γ by perturbation theory in B3LYP, for the relaxed crystal. The force constants come from a coarser k-mesh than usual, and are corrected by the change that r²SCAN shows between the two. The field's k-mesh was a little too coarse. So the response is corrected by two thirds of the change that r²SCAN shows from that mesh to a converged one, since HSE06's electronic permittivity changed by about that share in our tests.", "Those differ slightly, which adds to the error of any difference between the runs, and can by itself fail a check."]}, "values": {"electronic_permittivity": 4.07, "static_permittivity": 47.5, "refractive_index": 2.017, "birefringence": 0.062, "lowest_optical_vibration_at_Γ_in_cm⁻¹": 32, "highest_vibration_at_Γ_without_the_longitudinal_shift_in_cm⁻¹": 838, "highest_vibration_at_Γ_with_the_longitudinal_shift_in_cm⁻¹": 838}, "structure": {"cell": {"a": 5.852, "c": 19.35}, "sites": [["Li", "2a", 0, 0, 0.0267], ["Ba", "2a", 0, 0, 0.1869], ["Ba", "2b", "1/3", "2/3", 0.0426], ["Ba", "2b", "1/3", "2/3", 0.4412], ["Ba", "2b", "1/3", "2/3", 0.8201], ["Ta", "2a", 0, 0, 0.3796], ["Ta", "2b", "1/3", "2/3", 0.25], ["Ta", "2b", "1/3", "2/3", 0.624], ["O", "6c", 0.1698, 0.8302, 0.3104], ["O", "6c", 0.1744, 0.8256, 0.5725], ["O", "6c", 0.1581, 0.8419, 0.9309], ["O", "6c", 0.4984, 0.5016, 0.1933]], "relaxed_in": "B3LYP", "starting_structure": "a measured one from the Crystallography Open Database"}, "notes_on_the_results": {"notes": ["Our DFT code calculated the response to a field and the vibrations at Γ by perturbation theory in B3LYP, for the relaxed crystal. The force constants come from a coarser k-mesh than usual, and are corrected by the change that r²SCAN shows between the two. The field's k-mesh was a little too coarse. So the response is corrected by two thirds of the change that r²SCAN shows from that mesh to a converged one, since HSE06's electronic permittivity changed by about that share in our tests. Uncorrected, its mean is 4.05.", "Electronic permittivity ε∞, with the ions held: 4.15 in the plane of a and b and 3.90 along c, with a mean of 4.07. Well below the gap and above the vibrations, the mean gives a refractive index of 2.017, and the birefringence is 0.062, with the lower index for a field along c.", "Born charges in e, as means over directions, with their range over an element's sites: Li +1.29, Ba +2.67 to +3.01, Ta +6.10 to +7.09, O −2.85 to −2.42.", "Static permittivity, with the ions free and the cell held: 56.8 in the plane of a and b and 28.8 along c, with a mean of 47.5. Of the 43.4 that the ions add to the mean, 11.6 comes from the vibration at 169 cm⁻¹ (kinetic energy 65% O and 31% Ta), 11.0 from that at 120 cm⁻¹ (62% Ba and 29% O) and 9.07 from that at 74 cm⁻¹ (75% Ba and 14% O). The polar vibrations' mean frequency, weighted by what each adds and taken over inverse squares, is 111 cm⁻¹.", "Optical vibrations at Γ, without the longitudinal shift, run from 32 to 838 cm⁻¹, and number 117. The lowest one's kinetic energy is 50% Ta, 33% Ba and 17% O, and the highest one's 98% O. With the field that a long polar wave brings, the polar vibrations reach 835 cm⁻¹ at most, so the highest frequency is still the 838 of one that isn't polar."]}, "run_times": {"this_calculation": ["Our DFT code, B3LYP DFPT Γ-point phonons with their ground state (40 atoms, 9 k-points): 43 min on 32 vCPUs (Intel Xeon).", "Our DFT code, r²SCAN DFPT Γ-point phonons with their ground state, 2 runs (40 atoms): 2.1 min (9 k-points) and 2.2 min (32 k-points) on 16 vCPUs.", "Our DFT code, B3LYP single point (40 atoms, 9 k-points): 87 s on 16 vCPUs (AMD EPYC).", "Our DFT code, B3LYP DFPT permittivity and Born charges with their ground state (40 atoms, 9 k-points): 4.6 min on 32 vCPUs (AMD EPYC).", "Our DFT code, r²SCAN DFPT permittivity and Born charges with their ground state (40 atoms, 9 k-points): 68 s on 16 vCPUs (AMD EPYC).", "Our DFT code, r²SCAN DFPT permittivity and Born charges with their ground state (40 atoms, 32 k-points, 32-point k-mesh for the density and further k-points of its own for the field's response): 35 s on 16 vCPUs (AMD EPYC).", "Together these used 27 vCPU-hours."]}}